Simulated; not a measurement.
{"formula": "Y3Pt3InSn2", "space_group": "Amm2", "property": "electric field gradients and quadrupole couplings", "method": {"name": "r²SCAN", "program": "dft", "known_error": "These runs use's own PAW data, which differ from the ground state's."}, "notes": ["The gradients are for atoms at rest. Vzz is the tensor's principal value of largest size. A coupling is the size of eQVzz/h, for the isotope's tabulated quadrupole moment Q (Stone, IAEA, INDC(NDS)-0833, 2021). A site's number counts its element's sites in the structure's order.", "Spin–orbit coupling is left out, which can move the gradients at and beside Pt, In and Sn. In our tests it moved some heavy elements' by next to nothing, and Bi's in Bi₂Se₃ by over half."], "caution": "Some of these results are doubtful; see the notes after them.", "values": {"sites": {"Y1": {"Vzz_1e21_V_per_m2": 2.74, "asymmetry": 0.27}, "Y2": {"Vzz_1e21_V_per_m2": 3.29, "asymmetry": 0.34}, "Pt1": {"Vzz_1e21_V_per_m2": 14.5, "asymmetry": 0.48, "Vzz_axis": "along a"}, "Pt2": {"Vzz_1e21_V_per_m2": 38.0, "asymmetry": 0.17, "Vzz_axis": "along a"}, "In": {"Vzz_1e21_V_per_m2": -6.03, "asymmetry": 0.17, "isotope": "115In", "quadrupole_coupling_size_MHz": 113, "highest_NQR_line_MHz": 18.7}, "Sn": {"Vzz_1e21_V_per_m2": -7.21, "asymmetry": 0.09}}}, "structure": {"cell": {"a": 3.891, "b": 13.17, "c": 7.59}, "sites": [["Y", "2a", 0, 0, 0], ["Y", "4d", 0, 0.2009, 0.3876], ["Pt", "2a", 0, 0, 0.5972], ["Pt", "4e", 0.5, 0.1674, 0.0901], ["In", "2b", 0.5, 0, 0.3302], ["Sn", "4e", 0.5, 0.1307, 0.7209]], "relaxed_in": "r²SCAN", "starting_structure": "a calculated one from the Open Quantum Materials Database"}, "ground_state": {"method": "r²SCAN", "program": "dft", "energy_above_hull_meV_per_atom": 0, "magnetic_order": "none"}, "notes_on_the_results": {"notes": ["By Löwdin's projections in the DFT code, Pt1's d orbitals hold 9.00 electrons, and dxy + dx²−y² − (dxz + dyz)/2 − dz² is +0.06, with z along the axis of Vzz; Pt2's d orbitals hold 9.04 electrons, and dxy + dx²−y² − (dxz + dyz)/2 − dz² is −0.01, with z along the axis of Vzz. These counts move charge from anions to cations, so they compare only between sites with like neighbours, and to about 0.03 electron. A positive imbalance makes Vzz more positive, but uneven p orbitals, which aren't counted, often outweigh it.", "The gradient at Pt1 and Pt2 is what is left of large parts that cancel.", "At Y1, Y2, In and Sn, a coarser mesh of k-points may change the gradient by up to a quarter, or by 0.04 × 10²¹ V/m² where it is small.", "We haven't compared a gradient at Pt1 and Pt2 with measurement, so the known error doesn't cover it."]}, "run_times": {"this_property": ["r²SCAN single point with electric field gradients (9 atoms, 2,048 k-points): 5.5 min on 4 vCPUs (Intel Xeon).", "r²SCAN single point with electric field gradients on a coarser k-mesh as a check (9 atoms, 1,040 k-points): 61 s on 4 vCPUs (Intel Xeon).", "r²SCAN single point (9 atoms, 480 k-points): 61 s on 4 vCPUs (AMD EPYC).", "Together these used 30 vCPU-minutes."]}}